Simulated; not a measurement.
{"formula": "Ca2MnAlSe5", "space_group": "Cmc2_1", "property": "plasma frequency and Fermi velocity", "method": {"name": "r²SCAN", "program": "The DFT code and BoltzTraP2 26.3.1", "known_error": "In our tests on 28 metals, its plasma frequencies missed the measured ones by 13% in the median and were mostly too high, most of all in the magnets Fe and FeSn, at 1.7 and 2.6 times the measured."}, "notes": ["BoltzTraP2 interpolated the bands from 1602 irreducible k-points. The sums over the Fermi surface are at 300 K, without spin–orbit coupling. The plasma frequency is Drude's, unscreened. All electrons are taken to have one mean free path λ, which isn't calculated. Correlations that make electrons heavier are left out.", "These are the figures of the magnetic order that is given, and can change much with that order.", "The remaining notes are on the crystal's structure and ground state.", "Without a U, r²SCAN can turn an insulating sulfide or selenide with moments into a metal, as r²SCAN did GaV₄S₈ in our tests, though most such metals had no gap in HSE06 either.", "r²SCAN can give a metal moments that are too large, or that the real one lacks, and can choose the wrong order."], "caution": "Some of these results are doubtful; see the notes after them.", "values": {"plasma_frequency_eV": 1.47, "rms_fermi_velocity_1e5_m_per_s": 3.23, "resistivity_times_mean_free_path_1e-16_ohm_m2": 78.1, "lowest_plasma_frequency_eV": 1.43, "highest_plasma_frequency_eV": 1.5, "resistivity_times_mean_free_path_along_best_axis_1e-16_ohm_m2": 61.9, "resistivity_times_mean_free_path_along_worst_axis_1e-16_ohm_m2": 92.9, "spin_polarisation_of_current_percent": 100}, "structure": {"cell": {"a": 3.89, "b": 17.545, "c": 12.613}, "sites": [["Ca", "4a", 0, 0.0999, 0], ["Ca", "4a", 0, 0.1263, 0.3391], ["Mn", "4a", 0, 0.2238, 0.6092], ["Al", "4a", 0, 0.4284, 0.2123], ["Se", "4a", 0, 0.0581, 0.6011], ["Se", "4a", 0, 0.2704, 0.9708], ["Se", "4a", 0, 0.2938, 0.2447], ["Se", "4a", 0, 0.3673, 0.6599], ["Se", "4a", 0, 0.4924, 0.3751]], "relaxed_in": "r²SCAN", "starting_structure": "a calculated one from the Alexandria database"}, "ground_state": {"method": "r²SCAN", "program": "dft", "energy_above_hull_meV_per_atom": 70, "magnetic_order": "ferromagnetic"}, "notes_on_the_results": {"notes": ["The plasma frequency is 1.50 eV along b, 1.48 along c and 1.43 along a, with a root mean square of 1.47.", "The resistivity times λ is 61.9 × 10⁻¹⁶ Ω m² along b, 87.0 along a and 92.9 along c, with a harmonic mean of 78.1.", "The mean plasma frequency is 1.47 eV for the majority spin and 0.00 eV for the minority spin, which add in squares. In these sums the two spins have 0.19 and 0.00 states per eV and atom. With one relaxation time, the current's spin polarisation is 100%, in favour of the majority spin.", "In this method it has few carriers, whose number rests on a slight overlap of the bands, so these figures are only rough."]}, "run_times": {"this_property": ["r²SCAN single point with band energies, 13 runs (18 atoms, 320 k-points, spin-polarised): from 95 s (bands at 48 k-points) to 4.2 min (bands at 320 k-points) on 16 vCPUs (AMD EPYC), summing to 40 min.", "BoltzTraP2, band interpolation and Boltzmann transport, 5 runs (18 atoms, 6 bands): from 2 s (48 irreducible k-points) to 15 s (1,602 irreducible k-points) on 4 vCPUs (AMD EPYC), summing to 25 s.", "Together these used 11 vCPU-hours."]}}